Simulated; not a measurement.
{"property": "core-level binding energies and their shifts (XPS)", "surface": "bare rutile SnO₂(110)", "species": "Hacac (acetylacetone (enol)), after a reaction on the surface. It is split into C5H7O2 (bonded to the surface's Sn) and H (bonded to the surface's O). Within the adsorbate 1 O–H bond opened.", "structure_from": "r²SCAN+rVV10 in our DFT code relaxed it, after a search with a learned potential. That search was for the whole adsorbate and met this product on the way, so other products may lie lower, and the barrier to it wasn't calculated. In that functional it lies at -3.22 eV from the clean slab and the free adsorbate.", "series": ["Core levels of the products of the adsorption of Hacac on bare oxides, changing the oxide", "Core levels of the products of the adsorption of Hacac on the bare (110) faces of rutile oxides, changing the metal", "Core levels of the products of the adsorption of Hacac on rutile SnO₂(110), changing how the surface is ended"], "slab": "The slab was cut from the bulk crystal, with 4 trilayers, of which the lowest 2 are held. Its back is bare and relaxed. Here its cell has 98 O, 48 Sn, 5 C and 8 H in all, on 1.29 nm², which makes 0.78 of the added species per nm². Binding on this face changes with the number of layers. On the bare slab, split water is bound about 0.1 eV (6%) more weakly than with five or six.", "definition": "A binding energy is the energy that takes one electron out of that atom's core shell, with the other electrons relaxed and the nuclei held, as in the main line of an X-ray photoelectron spectrum (XPS). It counts from the clean face's vacuum level, with the substrate's own lines held where they are on the clean face, as spectra are aligned in practice. A measured spectrum counts from the sample's Fermi level, and so lies several eV lower, so it's the distances between the lines here, the substrate's included, that compare with one. A shift is this line less the other, so that a positive one is a higher binding energy. Its initial-state part is the change in the depth of the shell's Kohn–Sham level without a hole, and its final-state part is the rest, which is negative where the hole is better screened. Satellites, multiplets and vibrations are left out.", "method": "Plane-wave PAW DFT in VASP 6.6.1, in r²SCAN, HSE06 and PBEsol, all on that one structure, with a cutoff of 450 eV, real-space projectors, Gaussian smearing of 0.05 eV, the Γ point, and the Coulomb kernel cut off across the vacuum. The PAW files are O, Sn_d, C and H. Each energy is the difference of two self-consistent total energies, with and without the hole (ΔSCF). The hole is spherical and has no spin, and the rest of the core is frozen. The runs have no spin. The electron leaves the slab. Our own classical correction turns the thin slab, with a hole in every cell, into a thick solid with one hole. It treats the hole as a charge in a layered dielectric (after Komsa and Pasquarello, Phys. Rev. Lett. 110, 095505, 2013), whose permittivity is the slab's own answer to a field in r²SCAN. With a hole the bands' fillings are held, with few or no empty bands, so VASP's warnings of too few bands and of their order are expected. The energy is minimised until a step gains under 3 meV, or for at most 16 steps (twice, if those still gain over 30), in PBEsol from the ground state's orbitals, and then in each other functional from the last one's. That aims at the state which grows out of the ground state, though where the hole pulls an empty level down, electrons can drift into it. Charges are Bader's, from critic2, and count the hole's own. They're only a rough guide to a shift, since a hole makes its atom's basin swell, and the border between two atoms of one element moves easily. So a species' gain of Bader electrons overstates what the hole draws from the slab, most of all where its atom is bonded to the surface. A bond here is a distance within about 0.4 Å of the sum of two covalent radii.", "scale": "The calculation gives only differences, so each functional is made to match one measured line of each element, which no shift depends on: O 1s at 539.9 eV in H2O gas (as given by Ozaki et al., 2016); C 1s at 290.84 eV in CH4 gas (as given by Wang and Chong, 2025); Sn 3d5/2 at 484.9 eV from the Fermi level in white tin (as given by the X-Ray Data Booklet), with HSE06 made to match r²SCAN on SnMe4 gas instead. ", "known_errors": "Our lab check was on OH, water and small molecules on oxides, half of them on TiO₂. r²SCAN missed 14 measured shifts between two lines of one element in one sample by 0.30 eV on average, or 11% of their mean size (HSE06 by 0.31 eV and PBEsol by 0.29 eV), and by 1.1 at most, and had the right sign in 14 of the 14 of 0.2 eV or more. It missed 4 distances between lines of unlike elements by 0.34 eV on average, or 0.16% (HSE06 by 0.26 eV and PBEsol by 0.53 eV), and by 0.5 at most. That met our own marks. It had no case like this one, with such a species on this sort of substrate, so these values' errors may be larger. The scale of Sn is set in a metallic crystal, and carries over to other materials less well. On such scales r²SCAN's binding energies of gases were off from measurements by -0.1 to +0.1 eV for Sn, -1.2 to -0.3 eV for Ti, -1.1 to -0.3 eV for Cr, +0.3 to +0.4 eV for Fe and +0.2 to +0.9 eV for Co (at most 0.3%), and no other element was tested. A distance between such a line and another element's has that error too, and shifts between like compounds should be surer. On the molecules by which we chose the PAW files, r²SCAN's shifts differed on average from those of all-electron PySCF, whose whole core relaxes, by 0.03 eV for O (2%; 8 molecules; 0.05 eV in the final-state part alone), 0.05 eV for C (1%; 10 molecules; 0.03 eV in the final-state part alone) and 0.03 eV for Sn (1%; 5 molecules; 0.17 eV in the final-state part alone). In tests on a few insulators and semiconductors, a line moved by 0.03 eV on average and 0.16 at most with the holes twice as far apart, at the same coverage (21 holes, in PBEsol); by 0.03 eV on average and 0.10 at most with a thicker slab (9 holes, in PBEsol); by 0.01 eV on average and 0.08 at most with a finer k-mesh (15 holes, in PBEsol); by 0.03 eV on average and 0.13 at most with a cutoff of 600 eV and exact projectors (9 holes, in r²SCAN). Between our thin slabs of one compound, the distance of the substrate's own lines from each other varies by up to about 0.4 eV (0.7 in SrTiO₃). No shift of a surface species from a free molecule was checked against measurements, and such a one also has the error of the face's vacuum level. The lines are for this coverage, and include the field of the species in the other cells. In three PBEsol tests outside metals, a quarter of the coverage moved a line by 0.14 to 0.37 eV, or 14 to 27% of the species' change to the vacuum level. A line also depends on its structure: bonds 0.02 Å shorter moved one molecule's Hf 4f by 0.22 eV.", "substrate": {"about": "Its own lines are of a hole on one atom near the clean slab's middle, which is only 6 Å under its outermost atoms, moved by their initial-state shifts to the mean of that element's atoms there.", "binding_energy_eV": {"Sn 3d5/2": {"r²SCAN": 492.99, "HSE06": 493.2, "PBEsol": 492.61}, "O 1s": {"r²SCAN": 536.94, "HSE06": 537.0, "PBEsol": 536.83}}, "standard_deviation_of_those_atoms'_levels_in_r²SCAN_eV": {"Sn": 0.11, "O": 0.06}, "electronic_permittivity_in_the_slab's_middle_in_r²SCAN": 4.1, "change_of_the_vacuum_level_from_the_clean_face's_in_r²SCAN_eV": -1.16}, "lines": [{"line": "O 1s", "atom": "O1", "which_is": "O in C5H7O2, bonded to C, and to Sn of the surface", "atoms_like_it_with_itself": 2, "bond_lengths_ang": {"C": [1.28], "surface Sn": [2.06]}, "height_over_the_clean_face's_outermost_heavy_atom_ang": 0.6, "binding_energy_eV": {"r²SCAN": 537.73, "HSE06": 537.76, "PBEsol": 537.61}, "shifts": [{"from": "the substrate's own line", "eV": {"r²SCAN": 0.79, "HSE06": 0.76, "PBEsol": 0.79}, "initial-state_part_in_r²SCAN_eV": -0.01, "final-state_part_in_r²SCAN_eV": 0.8}, {"from": "free Hacac's O bonded to C", "eV": {"r²SCAN": 0.52, "HSE06": 0.58, "PBEsol": 0.28}, "initial-state_part_in_r²SCAN_eV": 1.85, "final-state_part_in_r²SCAN_eV": -1.33}], "in_r²SCAN": {"bader_charge_without_and_with_the_hole_e": [-1.24, -0.74], "species'_gain_of_bader_electrons_with_the_hole": 0.23, "range_of_the_like_atoms'_initial-state_shifts_from_this_one_eV": [0.0, 0.09], "correction_for_the_hole's_images_already_included_eV": 3.09}}, {"line": "C 1s", "atom": "C2", "which_is": "C in C5H7O2, bonded to O and 2 C", "atoms_like_it_with_itself": 2, "bond_lengths_ang": {"O": [1.3], "C": [1.39, 1.49]}, "height_over_the_clean_face's_outermost_heavy_atom_ang": 1.5, "doubt": "Its energy was slow to settle, probably as electrons drifted into a level that the hole pulls down. So every functional's value may include some or all of that transfer, and a measured line may be split, or lie higher. ", "binding_energy_eV": {"r²SCAN": 292.91, "HSE06": 293.19, "PBEsol": 292.71}, "shifts": [{"from": "free Hacac's C bonded to O and 2 C (the mean of 2 such atoms, at 292.87 eV in r²SCAN)", "eV": {"r²SCAN": 0.05, "HSE06": 0.14, "PBEsol": -0.14}, "initial-state_part_in_r²SCAN_eV": 1.59, "final-state_part_in_r²SCAN_eV": -1.54}], "in_r²SCAN": {"bader_charge_without_and_with_the_hole_e": [0.65, -0.4], "species'_gain_of_bader_electrons_with_the_hole": 0.25, "range_of_the_like_atoms'_initial-state_shifts_from_this_one_eV": [0.0, 0.06], "correction_for_the_hole's_images_already_included_eV": 3.17}}, {"line": "C 1s", "atom": "C3", "which_is": "C in C5H7O2, bonded to H and 2 C", "atoms_like_it_with_itself": 1, "bond_lengths_ang": {"H": [1.08], "C": [1.39, 1.4]}, "height_over_the_clean_face's_outermost_heavy_atom_ang": 2.0, "binding_energy_eV": {"r²SCAN": 290.18, "HSE06": 290.27, "PBEsol": 290.12}, "shifts": [{"from": "free Hacac's C bonded to H and 2 C", "eV": {"r²SCAN": 0.04, "HSE06": 0.11, "PBEsol": -0.12}, "initial-state_part_in_r²SCAN_eV": 1.32, "final-state_part_in_r²SCAN_eV": -1.28}], "in_r²SCAN": {"bader_charge_without_and_with_the_hole_e": [0.17, -1.24], "species'_gain_of_bader_electrons_with_the_hole": 0.2, "correction_for_the_hole's_images_already_included_eV": 3.22}}, {"line": "C 1s", "atom": "C4", "which_is": "C in C5H7O2, bonded to 3 H and C", "atoms_like_it_with_itself": 2, "bond_lengths_ang": {"H": [1.09, 1.09, 1.09], "C": [1.49]}, "height_over_the_clean_face's_outermost_heavy_atom_ang": 2.3, "binding_energy_eV": {"r²SCAN": 290.84, "HSE06": 290.97, "PBEsol": 290.68}, "shifts": [{"from": "free Hacac's C bonded to 3 H and C (the mean of 2 such atoms, at 291.05 eV in r²SCAN, which lie from 290.88 to 291.21)", "eV": {"r²SCAN": -0.2, "HSE06": -0.12, "PBEsol": -0.36}, "initial-state_part_in_r²SCAN_eV": 0.95, "final-state_part_in_r²SCAN_eV": -1.15}], "in_r²SCAN": {"bader_charge_without_and_with_the_hole_e": [0.02, -1.13], "species'_gain_of_bader_electrons_with_the_hole": 0.14, "correction_for_the_hole's_images_already_included_eV": 3.3}}, {"line": "Sn 3d5/2", "atom": "Sn5", "which_is": "surface Sn bonded to 5 O, and to O of the species", "atoms_like_it_with_itself": 2, "bond_lengths_ang": {"O": [2.05, 2.06, 2.07, 2.07, 2.09], "species O": [2.06]}, "height_over_the_clean_face's_outermost_heavy_atom_ang": -1.4, "binding_energy_eV": {"r²SCAN": 493.18, "HSE06": 493.4, "PBEsol": 492.79}, "shifts": [{"from": "the substrate's own line", "eV": {"r²SCAN": 0.19, "HSE06": 0.2, "PBEsol": 0.19}, "initial-state_part_in_r²SCAN_eV": 0.08, "final-state_part_in_r²SCAN_eV": 0.11}], "in_r²SCAN": {"bader_charge_without_and_with_the_hole_e": [2.59, 2.89], "correction_for_the_hole's_images_already_included_eV": 2.86}}, {"line": "O 1s", "atom": "O6", "which_is": "surface O bonded to H and 2 Sn", "atoms_like_it_with_itself": 1, "bond_lengths_ang": {"H": [0.97], "Sn": [2.12, 2.13]}, "height_over_the_clean_face's_outermost_heavy_atom_ang": 0.0, "binding_energy_eV": {"r²SCAN": 538.55, "HSE06": 538.6, "PBEsol": 538.36}, "shifts": [{"from": "the substrate's own line", "eV": {"r²SCAN": 1.61, "HSE06": 1.6, "PBEsol": 1.53}, "initial-state_part_in_r²SCAN_eV": 0.65, "final-state_part_in_r²SCAN_eV": 0.96}], "in_r²SCAN": {"bader_charge_without_and_with_the_hole_e": [-1.28, -0.84], "correction_for_the_hole's_images_already_included_eV": 2.92}}], "agreement_of_the_functionals": {"shifts_whose_sign_they_agree_on": 5, "shifts_whose_sign_they_disagree_on": 2, "their_mean_span": "0.17 eV, or 34% of the shifts' mean size"}, "clean_face's_top_atoms'_binding_energies_in_r²SCAN_eV": ["O bonded to 2 Sn, 0.0 Å deep: 535.38", "Sn bonded to 6 O, 1.2 Å deep: 492.40", "O bonded to 3 Sn, 1.3 Å deep: 537.41", "Sn bonded to 5 O, 1.6 Å deep: 493.82", "O bonded to 3 Sn, 2.6 Å deep: 536.42"], "structure": {"about": "In Å, with z along the outward normal. The atoms with lines are numbered, and the rest of the species and the slab's nearest atoms follow.", "cell_ang": [[11.709, 0.0, 0.0], [4.018, 10.997, 0.0], [0.0, 0.0, 26.0]], "atoms": ["O1 0.00 0.00 0.00", "C2 -1.82 -2.21 0.91", "C3 -0.54 -1.89 1.34", "C4 1.58 -0.60 1.64", "Sn5 0.14 0.03 -2.05", "O6 -4.35 0.89 -0.62", "C 0.30 -0.84 0.92", "C -2.57 -3.32 1.57", "O -2.47 -1.56 -0.01", "H 2.39 -0.47 0.92", "H 1.83 -1.40 2.33", "H 1.48 0.34 2.19", "H -0.14 -2.51 2.13", "H -2.84 -4.07 0.82", "H -2.00 -3.80 2.36", "H -3.50 -2.92 1.97", "H -3.90 0.28 0.00", "O -0.42 -1.94 -2.09", "O -1.91 0.17 -2.17", "O 0.18 0.03 -4.12", "O 0.77 2.00 -1.99", "Sn -2.46 -1.81 -2.07", "O 2.22 -0.08 -1.96", "Sn -5.76 -0.03 -1.91", "Sn -3.01 1.88 -1.94", "O -4.45 1.00 -3.21", "O -3.15 -6.37 -0.61", "O -0.57 -4.54 -0.64", "O -9.66 -2.71 -0.63", "O -3.10 -3.78 -1.95", "O -7.00 -0.90 -0.65", "O -4.54 -1.69 -2.00", "O 4.84 1.74 -1.88", "O -4.29 3.54 -1.89", "Sn -1.86 -5.47 -1.83", "O -1.77 2.74 -0.67", "Sn -8.34 -1.82 -1.81", "Sn 2.78 1.85 -2.22"]}, "run_times": ["the ground state of a slab in VASP, in PBEsol and then r²SCAN and then HSE06, with its answer to a field (159 atoms): 4,420 s on 16 vCPUs (AMD EPYC).", "a core hole of a slab in VASP, in PBEsol and then r²SCAN and then HSE06, 6 runs (159 atoms): 3,024 to 6,489 s each on 16 vCPUs (AMD EPYC)."]}